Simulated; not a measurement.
{"step": "CHCN* → CH* + CN*", "face": "Ni(111)", "about": "Part of a network of reactions for the thermal atomic layer deposition of Ni on itself. The slab was cut from the crystal at rev-vdW-DF2's lattice (a = 3.497 Å), and is 6.1 Å thick, with its lowest 50% of atoms held. It's a magnet in rev-vdW-DF2, with up to 0.7 μB on an atom, and the learned potentials that proposed its structures take no spin. In rev-vdW-DF2's tests of this slab with Cl, CO and an adatom, a finer k-mesh than the energies' moved an energy of adsorption by up to 0.01 eV (0.8%), a wider cell (where the site was the same) by 0.007 eV (0.4%), and more held layers by 0.01 eV (0.6%), where the percentages are of those energies' mean size. r²SCAN+rVV10 makes the clean slab a stronger magnet than rev-vdW-DF2 does (0.81 μB an atom against 0.65), and can stand apart on it: counted from CH₄ and H₂, it puts a C atom 0.48 eV higher, against at most 0.13 on the pure metals without spin.", "method": "Plane-wave PAW DFT in our DFT code. rev-vdW-DF2 made the structures and vibrations, from starts that learned potentials proposed, and r²SCAN+rVV10, optB88-vdW and RPBE are single points on those structures. optB88-vdW is close kin to rev-vdW-DF2, so their agreement shows little, and RPBE has no dispersion, so it binds large fragments too weakly. A star marks what is adsorbed. Each fragment is alone in its cell on a clean face, where a film that grows is crowded and rough. Energies are electronic, with no zero-point energy unless they say so. The slab is Ni64, with its lowest 32 atoms held, in a cell of 0.85 nm² by 22.5 Å, with a dipole correction. Its k-mesh is 2×2 shifted for structures and 3×3 shifted for energies, which are extrapolated from a Gaussian smearing of 0.2 eV. Each energy had a search for lower electronic states. rev-vdW-DF2's also tested for a magnet, and the other methods have spin only where it found one. Wavenumbers are with the slab held still, so by the reduced mass the stretch of a bond to one of its atoms is too low, by up to about half where that atom is much the lighter. Reactants and products are each at their lowest found, and apart, from runs that aren't among those timed here. Atoms count as bonded within 1.22 times the sum of their covalent radii plus 0.1 Å, and hollows of different stacking aren't told apart.", "search": "The learned potential PET-MAD began 18 scans and 40 guesses with the bonds half made, and refined the lowest, which it also tried at 24 other places. Another learned potential climbed from 32 copies of the lowest tops. DFT tried 4 of the lowest paths, and a lower one may exist. Moves between sites and conformers are taken to be faster than the step. One calculator jumped between all these structures, which is the likely cause of any warning on its trajectory's energy.", "known_errors": ["Against 15 barriers of small molecules on Ru, Rh, Ir and NiAl, derived from measurements (three are those of functionals that match molecular beams, one of them RPBE), the mean absolute error was 0.41 eV (46% of the mean size) in rev-vdW-DF2, 0.50 (55%) in r²SCAN+rVV10, 0.35 (39%) in optB88-vdW and 0.16 (18%) in RPBE. On average rev-vdW-DF2 put the 7 from the gas 0.56 eV (77%) too low, the 5 splittings on the surface 0.29 eV (31%) too low and the 3 recombinations 0.28 eV (22%) too high. In rev-vdW-DF2, 29 differences between them of over 0.2 eV (0.87 on average) were 58% off, and 86% had the right sign. So rev-vdW-DF2 missed our pass mark (0.2 eV and 25%, with differences under 50% off and 85% right in sign). RPBE met it. Trends between faces are barely tested. No measured case had a halogen, a precursor or a large ligand, or was on Mo or a silicide.", "A random 162 steps were searched again on PET-MAD alone, about three times as hard and from another seed. In rev-vdW-DF2 its top was over 0.1 eV lower (about 14% of a typical barrier) in 24, and that much higher in 11. Only 10 of the lower ones were converged saddles that lead to the products, and those were at most 0.5 eV lower.", "As a test of the program alone, VASP made r²SCAN+rVV10 single points on the same structures for 1099 steps of smaller fragments without spin. Its barriers differed from our DFT code's by a mean 0.004 eV (0.6% of their mean size), and by at most 0.03."], "outcome": "The top is a saddle that was converged on DFT's forces, with a negative curvature along its mode. DFT relaxations from its two sides gave the structures before and after it. Those could stop at 0.05 eV/Å, so either may be a shelf and no true minimum.", "top_above_the_reactants_eV": {"rev-vdW-DF2": 0.77, "r²SCAN+rVV10": 0.77, "optB88-vdW": 0.76, "RPBE": 0.75, "range": "0.02 eV, 3% of their mean size (0.01 eV without RPBE)"}, "reaction_energy_eV": {"rev-vdW-DF2": -0.26, "r²SCAN+rVV10": -0.31, "optB88-vdW": -0.27, "RPBE": -0.22, "range": "0.09 eV, 34% of their mean size (0.05 eV without RPBE)", "signs": "agree"}, "rates": {"about": "By transition-state theory, at kT/h over the highest in free energy of the top and the two sides, with no tunnelling, diffusion or count of equivalent paths. Where two fragments meet, a constant is per site, and is to be multiplied by both coverages. The adsorbate's atoms vibrate harmonically on a rigid slab, with imaginary modes and those under 50 cm⁻¹ raised to that, which understates the entropy of what is loosely bound.", "°C": [200, 300, 400], "forward": {"rev-vdW-DF2_zero_point_change_to_the_top_eV": -0.05, "rev-vdW-DF2_prefactor_over_the_top_at_300_°C_per_s": "8.2e+12", "log10_rate_constant_per_s": {"rev-vdW-DF2": [5.2, 6.6, 7.6], "r²SCAN+rVV10": [5.1, 6.5, 7.5], "optB88-vdW": [5.3, 6.6, 7.6], "RPBE": [5.4, 6.7, 7.7], "range": [0.3, 0.2, 0.2], "range_without_RPBE": [0.2, 0.1, 0.1]}}, "backward": {"rev-vdW-DF2_zero_point_change_to_the_top_eV": -0.02, "rev-vdW-DF2_prefactor_over_the_top_at_300_°C_per_s": "1.2e+13", "log10_rate_constant_per_s": {"rev-vdW-DF2": [2.3, 4.2, 5.6], "r²SCAN+rVV10": [1.7, 3.7, 5.2], "optB88-vdW": [2.2, 4.1, 5.5], "RPBE": [2.9, 4.7, 6.0], "range": [1.2, 1.0, 0.8], "range_without_RPBE": [0.6, 0.5, 0.4]}}}, "in_rev-vdW-DF2": {"apart": {"CHCN*": "C to 3 Ni; C to 2 Ni; N to 2 Ni", "CH*": "C to 3 Ni", "CN*": "C to 3 Ni; N to 3 Ni"}, "along_the_path": {"before": {"eV_against_the_top_on_the_structures_mesh": -0.78, "parting_C1–C3_Å": 1.4, "bonded": "C to 3 Ni; C to 2 Ni; N to 2 Ni"}, "top": {"eV_against_the_top_on_the_structures_mesh": 0.0, "parting_C1–C3_Å": 1.86, "bonded": "C to 3 Ni (×2); N to 2 Ni"}, "after": {"eV_against_the_top_on_the_structures_mesh": -0.85, "parting_C1–C3_Å": 2.88, "bonded": "C to 3 Ni (×2); N to 3 Ni"}}, "at_the_top": {"bonds_to_the_slab_Å": {"C1–Ni(s)": [1.86, 1.9, 1.96], "C3–Ni(s)": [1.8, 2.04, 2.23], "N4–Ni(s)": [2.13, 2.14]}, "own_bonds_Å": {"C1–H2": 1.1, "C1–C3": 1.86, "C3–N4": 1.24}, "bader_charge_e": -0.91, "bader_charges_e": {"C1": -0.41, "H2": 0.11, "C3": 0.49, "N4": -1.1}, "work_function_eV": {"clean": 5.33, "with_it": 5.28}, "d_band_centre_of_the_bonded_atoms_when_clean_eV": -1.46, "moment_of_the_cell_μB": {"clean": 41.45, "with_it": 39.65}, "largest_move_of_a_slab_atom_Å": 0.16, "wavenumbers_cm-1": "492i 160 187 284 298 416 470 570 645 894 1635 3017", "structure_Å": "C1 0.00 0.00 1.29; H2 0.21 0.02 2.36; C3 -1.85 0.06 1.33; N4 -2.92 -0.36 1.80; Ni(s) 0.18 -1.40 0.07; Ni(s) -1.03 0.93 -0.02; Ni(s) 1.38 0.77 0.12; Ni(s) -2.34 -1.44 0.05; Ni(s) -3.59 0.78 0.13"}}, "run_times": ["a search for a fragment's poses with the learned potential PET-MAD (68 atoms): 320 s on 16 vCPUs (Intel Xeon).", "a search for a step's saddles with the learned potential PET-MAD (68 atoms): 467 s on 16 vCPUs (Intel Xeon).", "rev-vdW-DF2 search for a saddle and its ends in our DFT code, with the learned potential PET-MAD choosing the steps, 2 runs (68 atoms): 570 to 1,228 s each on 16 vCPUs (Intel Xeon).", "rev-vdW-DF2 relaxation of a slab in our DFT code (64 atoms): 78 s on 16 vCPUs (AMD EPYC).", "rev-vdW-DF2 single point on a slab in our DFT code, with a search for lower electronic states, 3 runs (64 to 68 atoms): 145 to 283 s each on 16 vCPUs (AMD EPYC, Intel Xeon).", "r²SCAN+rVV10 single point on a slab in our DFT code, with a search for lower electronic states, 2 runs (64 to 68 atoms): 550 to 783 s each on 16 vCPUs (Intel Xeon).", "optB88-vdW single point on a slab in our DFT code, with a search for lower electronic states, 2 runs (64 to 68 atoms): 158 to 193 s each on 16 vCPUs (AMD EPYC).", "RPBE single point on a slab in our DFT code, with a search for lower electronic states, 2 runs (64 to 68 atoms): 142 to 316 s each on 16 vCPUs (AMD EPYC, Intel Xeon).", "searches for saddles and their ends with a learned potential, and not DFT (68 atoms): 13 s on one shared H100.", "rev-vdW-DF2 force constants of an adsorbate by finite differences in our DFT code (68 atoms): 474 s on 16 vCPUs (AMD EPYC)."]}